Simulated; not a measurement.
{"formula": "YSb", "space_group": "Fm-3m", "property": "orbital make-up of the electronic states", "method": {"name": "r²SCAN+rVV10, with Löwdin's projections of the states", "program": "our DFT code", "known_error": "In our tests on 61 crystals, our DFT code and VASP agreed within 0.05 eV on a centre and 1 point on a share nine times in ten, but another choice of orbitals often changes a share by 10 to 60% of itself, and typically moves a centre by 0.1 eV, or by 0.3 for an early metal's d and 0.7 for a metal's p."}, "notes": ["Our DFT code projects the states on free atoms' orbitals, made orthogonal by Löwdin's method, and our own script averages over energy, so counts and shares are approximate.", "A shell's centre is the mean energy of the middle 80% of its filled states, over all its element's atoms, and its marks are the means around their 10% and 90% points. Its count includes its share of the bonds, so a formally empty shell has one too.", "Energies are from the Fermi level, and states are counted down to −17 eV. A shell may have gaps between its marks, so its centre is a mean and needn't be a level. Weight in a distant band can pull a mark far out, and the centre too.", "Densities of states are of both spins, and are converged to about 5%, except beside narrow peaks and in dips. Those at the Fermi level are averaged over about 0.1 eV, so beside a steep edge they take in its tail.", "The rest of the states lies in shells that aren't named, such as most elements' outer s, or in no orbital, as between the atoms. Most metals' empty p shells aren't projected on, so their neighbours' counts and shares take in part of that weight.", "The d shell of Y is wide enough to take in part of the neighbours' states, so its weight in the filled states and at the Fermi level can be too high.", "These states are calculated without spin–orbit coupling, which would split Sb 5p."], "structure": {"cell": {"a": 6.184}, "sites": [["Y", "4a", 0, 0, 0], ["Sb", "4b", 0.5, 0.5, 0.5]], "relaxed_in": "r²SCAN+rVV10", "starting_structure": "a measured one from the Crystallography Open Database"}, "values": {"filled_shells": {"Y 4d": {"electrons_per_atom": 2.0, "centre_eV": null, "lower_mark_eV": null, "upper_mark_eV": -1.2}, "Sb 5s": {"electrons_per_atom": 1.5, "centre_eV": -9.11, "lower_mark_eV": -9.7, "upper_mark_eV": -8.4}, "Sb 5p": {"electrons_per_atom": 3.9, "centre_eV": -2.26, "lower_mark_eV": -3.6, "upper_mark_eV": -1.2}}, "states_at_the_fermi_level_per_eV_per_atom": 0.11, "mean_states_per_eV_per_atom_in_ranges_from_the_fermi_level": {"−1.5 to 0 eV": 0.38, "−0.3 to 0 eV": 0.099, "0 to 0.3 eV": 0.12, "0 to 1.5 eV": 0.27}, "shares_at_the_fermi_level_percent": {"Y 4d": 59, "Sb 5p": 38, "the rest": 3}, "states_at_the_fermi_level_per_eV_per_atom_of_its_element": {"Y 4d": 0.13, "Sb 5s": 0.0, "Sb 5p": 0.084}}, "ground_state": {"method": "r²SCAN+rVV10", "program": "our DFT code", "energy_above_hull_meV_per_atom": 0, "magnetic_order": "none"}, "notes_on_the_results": {"notes": ["Part of Y 4d lies far down, among the s bands, which pull its lower mark down to −7.7 eV, and can pull its centre too, which comes out at −2.54 eV, so neither is given as a value.", "Within 1.5 eV of the Fermi level the density of states, per eV and atom and averaged over about 0.1 eV, is highest (1.04) at the lower end of that range. Within 1.5 eV of the Fermi level it is lowest (0.097) at −0.25 eV."]}, "run_times": {"this_property": ["Our DFT code, r²SCAN+rVV10 single point with density of states (2 atoms, 10×10×10 k-mesh, 18×18×18 k-mesh for the density of states): 7 s on 4 vCPUs (Intel Xeon)."]}}